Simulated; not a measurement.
{"subject": "A step of wet etching: the Si–C bond of SiF₃–CH₂Si(OH)₃, attacked in water by H₃O⁺ (hydrolysis), with 3 further water molecules", "context": "The cluster is a free molecule that stands for one site of SiC or SiCO, with no lattice to hold it. The etchant is met in acid baths. Clusters and etchants are crossed systematically, so this needn't be a workable etch, and one step's rate isn't a film's etch rate.", "cluster_smiles": "O[Si](O)(O)[CH2:2][Si:1](F)(F)F", "etchant_smiles": "[OH3+:3]", "numbered_atoms": "1 is the centre, 2 leaves it, and 3 or an atom like it attacks. Protons on N, O, S and halogens are free to move, so the names are of the starting forms.", "total_charge": 1, "method": {"search": "A learned potential (OrbMol-v2), with a correction for the solvent that we fitted to DFT, searched at random for the complexes, intermediates and saddles, with protons passing directly or by way of the other molecules. It kept only paths on which the named etchant breaks the named bond, though a water may bind the centre too, and which leave the cluster's other bonds whole. So an attack by another of the molecules, on another bond or on a capping group may be faster. Most of that search ran on a quicker network that we taught to copy the potential, which then refined the lowest. All structures are closed shells, so no path by way of radicals, or of the solid's own electrons and holes, was searched.", "structures_and_vibrations": "B3LYP-D4 in PySCF, in a C-PCM continuum of water with SMD's radii (but at least 2 Å for metals), then converged the lowest candidates, followed each saddle downhill to both its ends by relaxations in short steps, and gave the vibrations, by differences of its forces. Its basis is def2-SVP on H to F, and def2-TZVP on heavier atoms without the main groups' f functions, with diffuse functions on N, chalcogens and halogens. Every structure, vibration and energy here is from DFT or beyond. ", "energies": "Final energies are single points by PySCF, in the def2-TZVPD basis with density fitting, in SMD's continuum of water at 25 °C, with SMD18's radii for Br and I and at least 2 Å for each metal. Elements past Kr have def2's scalar-relativistic core potentials, and there is no other relativity, no spin–orbit coupling and no counterpoise correction. The second continuum is C-PCM, with 1.2 times the van der Waals radii (1.32 Å for H, and at least 2.4 Å for metals) and no surface tensions. The values in a vacuum are on the same structures. There most ions with two or more negative charges don't bind their last electrons, which only the basis holds in. CCSD(T) is a composite estimate of its basis limit in a vacuum, with ωB97M-V's solvation energy added: Hartree–Fock in quadruple zeta, MP2's correlation extrapolated from triple and quadruple zeta (both by PySCF), and Psi4's DLPNO-CCSD(T) less its local MP2 in triple zeta, with its normal cut-offs, but for a tight one on pairs and looser ones on triples. The bases are jun-cc-pV(n+d)Z for H, B to F and Al to Cl, cc-pwCVnZ for the d block, and aug-cc-pwCVnZ less its highest diffuse shell for the heavier p block, with core potentials from Cu on. The d block's outer cores and the heavier p block's d shells are correlated, and other cores are frozen. On 14 small reactions of ours, the local approximation was 0.014 eV (0.6% of their mean size) from canonical CCSD(T) on average, and at most 0.04 eV (3%), and bound every complex a little too weakly.", "charges_and_bond_orders": "Charges, Wiberg's bond orders (both in intrinsic atomic orbitals) and frontier levels are ωB97M-V's in SMD. Atoms are numbered by their lines in that point's own structure, and angles are in degrees.", "free_energies": "A free energy adds to each method's energy the zero-point and thermal terms of a rigid rotor and harmonic oscillator, with Grimme's free-rotor entropy for soft modes, at 1 mol/L. Each state is the lowest arrangement that was found for it, with no symmetry number or entropy of conformers, so values are for one bond. Changes of conformer and of hydrogen bonds, the moves of protons away from an intermediate's centre or within the reactants' and products' complexes, and a metal's uptake of water are all taken to be fast.", "barriers_and_rates": "The barrier is the largest rise in free energy along the path, from the separate reactants, their complex, or any intermediate that is reached before that rise's top. B3LYP-D4, with estimated thermal terms, judges which minima off the path are so reached. But where such a minimum seemed deep enough to raise the barrier, and its way in lay within about 30 kJ/mol of that top, ωB97M-V at 25 °C settles it for all methods. Every method's barrier is along the path that is lowest by ωB97M-V, which needn't be its own lowest. Rates are Eyring's, with no tunnelling or recrossing. The continuum is that of pure water at 25 °C at every temperature, which is a rough stand-in for a hot or concentrated bath, and its own entropy is counted in the energy. Bringing molecules together costs a gas's entropy here, so a barrier from the separate reactants probably grows too fast with temperature, by roughly 15 kJ/mol in 100 K, and these rates give no reliable activation energy."}, "known_errors": "These calculations missed their check against measurements, in every method. On 31 measured rates of molecules in water, ωB97M-V's barriers are 13 kJ/mol (17%) off on average, which is over a hundredfold in rate. It orders 49 of 53 clearly different pairs of molecules' rates rightly, but its differences are about as far off as the measured ones are large. Against 19 etch rates of Si, Ge and their compounds, each taken as one site's barrier, it's 27 kJ/mol (30%) off, and orders only 16 of 21 clear pairs rightly, so it doesn't predict selectivities. Its 22 activation energies are 30 kJ/mol (51%) too low on average. No molecule tested an oxidation, fluoride's attack on Si, or any bond of Si or Ge but Si–O, and nothing tested HfO₂, ZrO₂, a low-k film or any III–V compound but AlN. H₃O⁺ has to stay beside the bond, and one of its own few waters attacks, so its barrier is probably higher than in a bath. Water's own path also runs in such a bath, so a barrier above water's doesn't mean that this etchant slows the step. In our own tests, three new searches in place of the one, with an earlier and less thorough way of following them up, moved 102 barriers by 4 kJ/mol (6%) on average, 13 of them by over 10, and by at most 26. Converging and vibrating the structures again in a triple-zeta basis on every atom moved 21 smaller cases' barriers by 1.2 kJ/mol (1.4%) on average, and by at most 4. The forces leave out the grid's response. Adding it, on a finer grid, moved 34 structures' free energies by 0.3 kJ/mol on average (0.4% of a typical barrier), and by at most 3.", "separate_reactants": {"about": "The zero of every level is the cluster alone at 1 mol/L, and the etchant together with its waters at 1 mol/L, each in the continuum.", "cluster": {"centre": "Si6", "centre's_charge": 2.04, "centre's_neighbours": [{"atoms": "Si6–C5", "group": "CH₂(Si), which leaves", "length_ang": 1.814, "bond_order": 0.82, "charge": -1.23}, {"atoms": "Si6–F7", "group": "F", "length_ang": 1.598, "bond_order": 0.65, "charge": -0.57, "hydrogen_bonds_accepted": 0, "angle_from_the_leaving_atom": 113}, {"atoms": "Si6–F8", "group": "F", "length_ang": 1.598, "bond_order": 0.66, "charge": -0.57, "hydrogen_bonds_accepted": 0, "angle_from_the_leaving_atom": 113}, {"atoms": "Si6–F9", "group": "F", "length_ang": 1.597, "bond_order": 0.66, "charge": -0.57, "hydrogen_bonds_accepted": 0, "angle_from_the_leaving_atom": 114}], "highest_filled_eV": -11.452, "lowest_empty_eV": 0.594}, "etchant_with_its_waters": {"molecules": "H₃O⁺ + 3 H₂O", "highest_filled_eV": -12.24, "imaginary_modes_counted_as_real_per_cm": ["30i"]}}, "mechanism": "associative: the centre takes a new group, and the bond breaks afterwards", "lowest_path_found": [{"point": "the reactants' complex", "molecules": "Si₂CH₅O₃F₃ + H₃O⁺ + 3 H₂O", "energy_without_thermal_terms_by_ωB97M-V_kJ_per_mol": -40.2, "centre": "Si6", "centre's_charge": 2.04, "centre's_neighbours": [{"atoms": "Si6–C5", "group": "CH₂(Si), which leaves", "length_ang": 1.815, "bond_order": 0.83, "charge": -1.22}, {"atoms": "Si6–F7", "group": "F", "length_ang": 1.596, "bond_order": 0.66, "charge": -0.57, "hydrogen_bonds_accepted": 0, "angle_from_the_leaving_atom": 113}, {"atoms": "Si6–F8", "group": "F", "length_ang": 1.599, "bond_order": 0.65, "charge": -0.57, "hydrogen_bonds_accepted": 0, "angle_from_the_leaving_atom": 114}, {"atoms": "Si6–F9", "group": "F", "length_ang": 1.596, "bond_order": 0.66, "charge": -0.57, "hydrogen_bonds_accepted": 0, "angle_from_the_leaving_atom": 113}]}, {"point": "saddle 1", "what": "Between the two ends of its descents, Si6–O11 forms and H22 moves from O11 to O10.", "unstable_mode_per_cm": "193i", "that_mode_mostly_changes": ["Si6–O11"], "free_energy_at_25_C_kJ_per_mol": {"ωB97M-V": 103.6, "PBE0-D3(BJ)": 108.3, "r²SCAN-D4": 101.7, "LC-ωPBE-D3(BJ)": 111.7, "ωB97M-V in C-PCM": 108.8}, "energy_without_thermal_terms_by_ωB97M-V_kJ_per_mol": 26.7, "centre": "Si6", "centre's_charge": 1.97, "centre's_neighbours": [{"atoms": "Si6–C5", "group": "CH₂(Si), which leaves", "length_ang": 1.858, "bond_order": 0.76, "charge": -1.19}, {"atoms": "Si6–F7", "group": "F", "length_ang": 1.619, "bond_order": 0.61, "charge": -0.58, "hydrogen_bonds_accepted": 0, "angle_from_the_leaving_atom": 98}, {"atoms": "Si6–F8", "group": "F", "length_ang": 1.63, "bond_order": 0.6, "charge": -0.58, "hydrogen_bonds_accepted": 1, "angle_from_the_leaving_atom": 98}, {"atoms": "Si6–F9", "group": "F", "length_ang": 1.604, "bond_order": 0.65, "charge": -0.57, "hydrogen_bonds_accepted": 0, "angle_from_the_leaving_atom": 109}, {"atoms": "Si6–O11", "group": "OH₂", "length_ang": 2.235, "bond_order": 0.26, "charge": -0.72, "hydrogen_bonds_accepted": 0, "angle_from_the_leaving_atom": 165}]}, {"point": "intermediate 1", "what": "an adduct", "molecules": "Si₂CH₆O₄F₃⁻ + 2 H₃O⁺ + H₂O", "free_energy_at_25_C_kJ_per_mol": {"ωB97M-V": 74.3, "PBE0-D3(BJ)": 69.3, "r²SCAN-D4": 66.7, "LC-ωPBE-D3(BJ)": 74.1, "ωB97M-V in C-PCM": 90.4}, "energy_without_thermal_terms_by_ωB97M-V_kJ_per_mol": -13.6, "centre": "Si6", "centre's_charge": 1.93, "centre's_neighbours": [{"atoms": "Si6–C5", "group": "CH₂(Si), which leaves", "length_ang": 1.878, "bond_order": 0.74, "charge": -1.19}, {"atoms": "Si6–F7", "group": "F", "length_ang": 1.692, "bond_order": 0.51, "charge": -0.65, "hydrogen_bonds_accepted": 0, "angle_from_the_leaving_atom": 93}, {"atoms": "Si6–F8", "group": "F", "length_ang": 1.791, "bond_order": 0.42, "charge": -0.62, "hydrogen_bonds_accepted": 1, "angle_from_the_leaving_atom": 91}, {"atoms": "Si6–F9", "group": "F", "length_ang": 1.635, "bond_order": 0.61, "charge": -0.59, "hydrogen_bonds_accepted": 0, "angle_from_the_leaving_atom": 116}, {"atoms": "Si6–O11", "group": "OH", "length_ang": 1.7, "bond_order": 0.66, "charge": -0.84, "hydrogen_bonds_accepted": 1, "angle_from_the_leaving_atom": 127}]}, {"point": "saddle 2", "what": "Between the two ends of its descents, Si6–C5 breaks and H27 moves from O13 to C5.", "unstable_mode_per_cm": "1151i", "that_mode_mostly_changes": ["O13–H27", "C5–H27"], "free_energy_at_25_C_kJ_per_mol": {"ωB97M-V": 184.9, "PBE0-D3(BJ)": 177.4, "r²SCAN-D4": 163.6, "LC-ωPBE-D3(BJ)": 183.7, "ωB97M-V in C-PCM": 198.1}, "energy_without_thermal_terms_by_ωB97M-V_kJ_per_mol": 114.2, "centre": "Si6", "centre's_charge": 2.0, "centre's_neighbours": [{"atoms": "Si6–C5", "group": "CH₃(Si), which leaves", "length_ang": 2.047, "bond_order": 0.44, "charge": -1.14}, {"atoms": "Si6–F7", "group": "F", "length_ang": 1.674, "bond_order": 0.52, "charge": -0.62, "hydrogen_bonds_accepted": 0, "angle_from_the_leaving_atom": 85}, {"atoms": "Si6–F8", "group": "F", "length_ang": 1.666, "bond_order": 0.55, "charge": -0.63, "hydrogen_bonds_accepted": 0, "angle_from_the_leaving_atom": 88}, {"atoms": "Si6–F9", "group": "F", "length_ang": 1.627, "bond_order": 0.62, "charge": -0.59, "hydrogen_bonds_accepted": 0, "angle_from_the_leaving_atom": 116}, {"atoms": "Si6–O11", "group": "OH", "length_ang": 1.672, "bond_order": 0.69, "charge": -0.83, "hydrogen_bonds_accepted": 1, "angle_from_the_leaving_atom": 128}], "other_changing_bonds": [{"atoms": "C5–H27", "length_ang": 1.321, "bond_order": 0.47}, {"atoms": "O13–H27", "length_ang": 1.338, "bond_order": 0.31}]}, {"point": "the products' complex", "molecules": "SiCH₆O₃ + SiHOF₃ + H₃O⁺ + 2 H₂O", "energy_without_thermal_terms_by_ωB97M-V_kJ_per_mol": -106.4, "centre": "Si6", "centre's_charge": 2.12, "centre's_neighbours": [{"atoms": "Si6–C5", "group": "CH₃(Si), which leaves", "length_ang": 5.617, "bond_order": 0, "charge": -0.95}, {"atoms": "Si6–F7", "group": "F", "length_ang": 1.586, "bond_order": 0.66, "charge": -0.57, "hydrogen_bonds_accepted": 0}, {"atoms": "Si6–F8", "group": "F", "length_ang": 1.591, "bond_order": 0.65, "charge": -0.57, "hydrogen_bonds_accepted": 0}, {"atoms": "Si6–F9", "group": "F", "length_ang": 1.587, "bond_order": 0.65, "charge": -0.57, "hydrogen_bonds_accepted": 0}, {"atoms": "Si6–O13", "group": "OH", "length_ang": 1.592, "bond_order": 0.82, "charge": -0.91, "hydrogen_bonds_accepted": 1}]}], "barrier": {"range_over_the_methods_kJ_per_mol": 34.5, "that_range_as_percent_of_ωB97M-V's_barrier": 19, "by_ωB97M-V_it_runs": "from the separate reactants to saddle 2", "its_parts_by_ωB97M-V_kJ_per_mol": {"energy_in_a_vacuum": 130.2, "the_continuum": -16.0, "zero_point_energy": 6.5, "thermal_enthalpy": -8.7, "minus_T_times_entropy": 72.9}, "the_same_rise_by_the_structures'_B3LYP-D4_kJ_per_mol": 188.1}, "rates": [{"celsius": 25, "barrier_by_ωB97M-V_kJ_per_mol": 184.9, "log10_of_the_rate_per_second_with_1_mol_per_L_of_etchant": {"ωB97M-V": -19.6, "PBE0-D3(BJ)": -18.3, "r²SCAN-D4": -15.9, "LC-ωPBE-D3(BJ)": -19.4, "ωB97M-V in C-PCM": -21.9}, "log10_of_the_dilute_rate_constant_from_the_separate_reactants_by_ωB97M-V_L_per_mol_s": -19.6}, {"celsius": 80, "barrier_by_ωB97M-V_kJ_per_mol": 197.7, "log10_of_the_rate_per_second_with_1_mol_per_L_of_etchant": {"ωB97M-V": -16.4, "PBE0-D3(BJ)": -15.3, "r²SCAN-D4": -13.2, "LC-ωPBE-D3(BJ)": -16.2, "ωB97M-V in C-PCM": -18.3}}, {"celsius": 160, "barrier_by_ωB97M-V_kJ_per_mol": 216.2, "log10_of_the_rate_per_second_with_1_mol_per_L_of_etchant": {"ωB97M-V": -13.1, "PBE0-D3(BJ)": -12.2, "r²SCAN-D4": -10.5, "LC-ωPBE-D3(BJ)": -13.0, "ωB97M-V in C-PCM": -14.7}}], "net_reaction": {"about": "That bond's reaction with the neutral reagent, between separate molecules in the continuum with no explicit water, each at 1 mol/L but for water, which is pure. Against eight measured equilibria, ωB97M-V's net reactions are 28 kJ/mol (109%) too favourable for the four in which HF replaces a borate's OH, and 6 (47%) off on average for the rest.", "smiles": "O + O[Si](O)(O)C[Si](F)(F)F >> C[Si](O)(O)O + O[Si](F)(F)F", "free_energy_at_25_C_kJ_per_mol": {"ωB97M-V": -83.7, "PBE0-D3(BJ)": -78.6, "r²SCAN-D4": -87.8, "LC-ωPBE-D3(BJ)": -77.4, "CCSD(T)": -87.0, "ωB97M-V in C-PCM": -90.2}, "energy_without_thermal_terms_by_ωB97M-V_kJ_per_mol": -65.0}, "other_saddles_or_held_points": {"about": "These are the structures' own B3LYP-D4 energies, with no thermal terms, above the reactants' complex. None is on the paths above.", "list": [{"between": ["the reactants' complex", "an adduct"], "is_a_saddle": true, "energy_kJ_per_mol": 22.8, "changing_bonds_ang": ["Si–O 2.29"]}, {"between": ["intermediate 1", "an adduct"], "is_a_saddle": true, "energy_kJ_per_mol": 72.9, "changing_bonds_ang": ["O–H 1.16", "O–H 1.27"]}, {"between": ["the products' complex", "an adduct"], "is_a_saddle": true, "energy_kJ_per_mol": 187.9, "changing_bonds_ang": ["C–Si 2.03", "C–H 1.24", "Si–O 2.90", "O–H 1.04", "O–H 1.48", "O–H 1.47"]}, {"between": ["the reactants' complex", "the products' complex"], "is_a_saddle": true, "energy_kJ_per_mol": 197.3, "changing_bonds_ang": ["C–Si 2.02", "C–H 1.23", "O–H 1.06", "O–H 1.03", "O–H 1.51", "O–H 1.51", "O–H 1.45"]}]}, "starts_in_the_search": 8887, "series": ["SiF₃ bound to a bridging C, in which what changes is the group that leaves", "SiF₃–CH₂Si(OH)₃ with each etchant"], "structures_ang": {"the separate cluster": ["O 1.701 0.950 0.247", "Si 0.102 0.918 0.600", "O -0.606 2.399 0.571", "O -0.046 0.372 2.138", "C -0.669 -0.225 -0.651", "Si 0.115 -1.838 -0.925", "F 0.416 -2.635 0.427", "F -0.776 -2.829 -1.806", "F 1.514 -1.746 -1.689", "H 2.300 1.510 0.765", "H -0.716 2.857 -0.277", "H -0.913 0.385 2.571", "H -0.707 0.291 -1.627", "H -1.715 -0.408 -0.345"], "the reactants' complex": ["O 0.085 -1.240 0.876", "Si -1.361 -1.029 0.148", "O -2.321 -2.354 0.177", "O -1.013 -0.593 -1.411", "C -2.293 0.290 1.069", "Si -1.999 2.032 0.654", "F -2.413 2.403 -0.842", "F -0.474 2.488 0.800", "F -2.824 3.036 1.582", "O 2.761 0.428 -0.493", "O 1.764 0.749 1.844", "O 2.244 -2.165 -0.524", "O 0.954 1.219 -2.094", "H 0.827 -1.667 0.378", "H -2.018 -3.185 -0.222", "H -1.712 -0.632 -2.083", "H -3.374 0.115 0.919", "H -2.101 0.164 2.150", "H 2.421 0.642 0.457", "H 2.048 0.804 -1.150", "H 2.687 -0.573 -0.566", "H 1.061 0.076 1.696", "H 1.290 1.594 1.907", "H 2.862 -2.770 -0.082", "H 2.068 -2.561 -1.394", "H 0.630 2.113 -1.900", "H 0.200 0.615 -1.894"], "saddle 1": ["O 0.016 0.868 3.608", "Si -0.081 0.312 2.070", "O 0.728 1.393 1.131", "O -1.693 0.280 1.622", "C 0.621 -1.372 1.780", "Si 1.349 -1.681 0.099", "F 2.646 -0.721 0.229", "F -0.020 -1.555 -0.777", "F 1.839 -3.207 0.009", "O 1.384 1.170 -1.759", "O 2.118 -1.470 -1.989", "O -1.392 1.722 -2.267", "O -2.429 -0.086 -0.814", "H -0.393 0.368 4.332", "H 0.519 2.338 1.206", "H -2.316 0.862 2.088", "H -0.175 -2.109 1.980", "H 1.416 -1.531 2.529", "H -2.039 0.679 -1.401", "H -2.181 0.097 0.165", "H 1.329 1.323 -0.796", "H 1.932 -0.507 -2.136", "H 1.584 -1.939 -2.652", "H -1.575 2.625 -1.953", "H -1.722 1.695 -3.181", "H 0.470 1.338 -2.065", "H -1.936 -0.895 -1.058"], "intermediate 1": ["O 0.115 0.838 3.515", "Si 0.069 0.395 1.939", "O 1.027 1.519 1.184", "O -1.483 0.548 1.347", "C 0.591 -1.330 1.587", "Si 1.264 -1.868 -0.081", "F 2.840 -1.372 0.282", "F -0.367 -2.375 -0.623", "F 1.727 -3.431 -0.210", "O 1.165 1.597 -1.430", "O 1.349 -0.945 -1.506", "O -1.263 1.415 -2.449", "O -2.137 -0.523 -0.910", "H -0.356 0.311 4.178", "H 1.336 2.299 1.675", "H -1.968 1.375 1.508", "H -0.269 -1.967 1.852", "H 1.391 -1.538 2.318", "H -1.819 0.162 -1.588", "H -1.982 -0.087 0.000", "H 1.098 1.736 -0.432", "H 1.377 0.592 -1.514", "H 0.628 -1.123 -2.131", "H -1.858 2.181 -2.377", "H -1.202 1.223 -3.401", "H 0.233 1.673 -1.812", "H -1.505 -1.306 -0.922"], "saddle 2": ["O 0.432 -1.103 3.308", "Si -0.313 -0.293 2.097", "O 0.468 1.109 1.711", "O -1.795 0.274 2.494", "C -0.393 -1.501 0.666", "Si 0.853 -1.659 -0.951", "F 1.833 -0.580 -0.127", "F -0.261 -2.701 -1.622", "F 1.981 -2.828 -0.860", "O 1.299 1.832 -2.241", "O 0.909 -0.679 -2.304", "O -0.438 2.443 -0.507", "O -1.683 0.094 -0.989", "H 0.553 -0.676 4.171", "H 1.380 1.008 1.392", "H -2.486 -0.349 2.762", "H -1.308 -2.115 0.674", "H 0.381 -2.246 0.957", "H -1.393 1.040 -0.900", "H -2.587 0.045 -0.631", "H 2.203 2.032 -1.936", "H 1.193 0.804 -2.289", "H 0.354 -0.943 -3.055", "H -0.784 3.348 -0.439", "H -0.138 2.167 0.392", "H 0.628 2.168 -1.522", "H -0.888 -0.693 -0.254"], "the products' complex": ["O -0.790 -0.175 -0.794", "Si -1.359 -0.331 0.747", "O -1.243 1.224 1.258", "O -0.226 -1.296 1.492", "C -3.045 -1.041 0.903", "Si 0.320 3.289 -0.311", "F -1.213 3.666 -0.454", "F 1.122 4.449 -1.050", "F 0.725 3.437 1.216", "O 3.047 0.422 -0.245", "O 0.557 -2.214 -2.016", "O 1.964 -1.826 0.166", "O 0.741 1.909 -0.984", "H -0.406 -0.945 -1.281", "H -1.721 1.527 2.043", "H -0.424 -1.741 2.332", "H -3.082 -2.051 0.466", "H -3.337 -1.114 1.964", "H 1.544 -2.070 -0.718", "H -3.782 -0.406 0.385", "H 2.322 1.031 -0.502", "H 0.139 -3.083 -2.134", "H 0.954 -1.995 -2.876", "H 2.434 -0.903 0.025", "H 1.178 -1.662 0.779", "H 0.141 1.095 -0.966", "H 3.438 0.805 0.557"]}, "run_times": ["search by a learned potential (OrbMol-v2) plus a model of solvation (27 atoms): 851 s on 32 vCPUs (AMD EPYC).", "convergence of saddles, with the descents to their ends, by B3LYP-D4 in C-PCM water, in PySCF, 5 runs (27 atoms): 671 to 1,667 s each on 8 vCPUs (AMD EPYC, Intel Xeon).", "relaxation of the lowest candidates by B3LYP-D4 in C-PCM water, in PySCF, 4 runs (27 atoms): 51 to 648 s each on 8 vCPUs (AMD EPYC, Intel Xeon).", "vibrations by B3LYP-D4 in C-PCM water, in PySCF, 5 runs (27 atoms): 445 to 624 s each on 32 vCPUs (AMD EPYC).", "def2-TZVPD single points in PySCF, in four functionals in SMD water, and in ωB97M-V also in C-PCM and a vacuum, 8 runs (27 atoms): 450 to 759 s each on 8 vCPUs (AMD EPYC, Intel Xeon).", "search by a learned potential (OrbMol-v2) plus a model of solvation, 3 runs (11 to 14 atoms): 84 to 310 s each on 16 vCPUs (AMD EPYC, Intel Xeon).", "relaxation of the lowest candidates by B3LYP-D4 in C-PCM water, in PySCF, 5 runs (3 to 14 atoms): 16 to 234 s each on 4 vCPUs (AMD EPYC).", "vibrations by B3LYP-D4 in C-PCM water, in PySCF (14 atoms): 194 s on 16 vCPUs (AMD EPYC).", "vibrations by B3LYP-D4 in C-PCM water, in PySCF, 4 runs (3 to 13 atoms): 7 to 157 s each on 4 vCPUs (AMD EPYC, Intel Xeon).", "search by a learned potential (OrbMol-v2) plus a model of solvation, 2 runs (3 to 6 atoms): 10 to 93 s each on 4 vCPUs (AMD EPYC).", "def2-TZVPD single points in PySCF, in four functionals in SMD water, and in ωB97M-V also in C-PCM and a vacuum, 5 runs (3 to 14 atoms): 18 to 278 s each on 4 vCPUs (AMD EPYC)."]}